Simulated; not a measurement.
{"formula": "ScZr2AlN", "space_group": "P4/mmm", "property": "electric field gradients and quadrupole couplings", "method": {"name": "r²SCAN", "program": "dft", "known_error": "In our tests on 74 crystals, 83 quadrupole couplings of various elements lay typically 10% from the measured ones, and within 25% four times in five, though small ones can be far off."}, "notes": ["The gradients are for atoms at rest. Vzz is the tensor's principal value of largest size. A coupling is the size of eQVzz/h, for the isotope's tabulated quadrupole moment Q (Stone, IAEA, INDC(NDS)-0833, 2021)."], "caution": "Some of these results are doubtful; see the notes after them.", "structure": {"cell": {"a": 4.464, "c": 4.362}, "sites": [["Sc", "1a", 0, 0, 0], ["Zr", "2e", 0, 0.5, 0.5], ["Al", "1c", 0.5, 0.5, 0], ["N", "1b", 0, 0, 0.5]], "relaxed_in": "r²SCAN", "starting_structure": "a calculated one from the Alexandria database"}, "values": {"sites": {"Sc": {"Vzz_1e21_V_per_m2": -7.42, "asymmetry": 0.0, "isotope": "45Sc", "quadrupole_coupling_size_MHz": 39.5, "highest_NQR_line_MHz": 8.46}, "Zr": {"Vzz_1e21_V_per_m2": -16.9, "asymmetry": 0.39, "isotope": "91Zr", "quadrupole_coupling_size_MHz": 72.0, "highest_NQR_line_MHz": 21.0}, "Al": {"Vzz_1e21_V_per_m2": -0.29, "asymmetry": 0.0, "Vzz_axis": "along c", "isotope": "27Al", "quadrupole_coupling_size_MHz": 1.04, "highest_NQR_line_MHz": 0.313}, "N": {"Vzz_1e21_V_per_m2": 0.49, "asymmetry": 0.0, "isotope": "14N", "quadrupole_coupling_size_MHz": 0.242, "highest_NQR_line_MHz": 0.181}}}, "ground_state": {"method": "r²SCAN", "program": "dft", "energy_above_hull_meV_per_atom": 80, "magnetic_order": "none"}, "notes_on_the_results": {"notes": ["By Löwdin's projections, Al's p orbital along the axis of Vzz holds 0.88 electrons, and the two across it 0.89 each on average. These counts move charge from anions to cations, so they compare only between sites with like neighbours, and to about 0.03 electron. In our tests an imbalance of under 0.2 electron followed the gradient poorly.", "At Sc, Zr and N, a coarser mesh of k-points may change the gradient by up to a quarter, or by 0.04 × 10²¹ V/m² where it is small."]}, "run_times": {"this_property": ["r²SCAN single point with electric field gradients, 2 runs (5 atoms): 10 s (4,212 k-points) and 13 s (1,960 k-points) on 4 vCPUs (AMD EPYC).", "r²SCAN single point (5 atoms, 1,008 k-points): 10 s on 4 vCPUs (AMD EPYC).", "Together these used 2.2 vCPU-minutes."]}}